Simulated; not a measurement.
{"formula": "Na2AuBi", "space_group": "Cmcm", "property": "refractive index and optical absorption", "method": {"name": "r²SCAN with spin–orbit coupling, by independent particles, with the shift that would give HSE06's gap without the coupling, and without excitons, local fields or phonons", "program": "dft", "known_error": "In our tests it missed 15 measured gaps of compounds of Tl, Pb or Bi by 0.4 eV on average, mostly too low, and eight refractive indices were 4% too high."}, "notes": ["Each transition is smeared by 0.1 eV, which limits how well an onset is placed.", "The remaining notes are on the crystal's structure and ground state.", "The ground state's two gaps alone don't show whether spin–orbit coupling has inverted the bands.", "Without spin–orbit coupling, the gap in r²SCAN+rVV10 of a compound of Pb, Bi or Po can be far wider than the real one, as it is in PbTe and Bi₂Te₃.", "With spin–orbit coupling a gap in r²SCAN+rVV10 is usually too narrow, unless the bands are inverted, so it needn't be nearer the real one than the gap without."], "caution": "The crystal's structure or ground state is in some doubt; see the notes after the results.", "values": {"refractive_index_at_long_wavelengths": 4.73, "electronic_permittivity": 22.3, "refractive_index_at_589_nm": 3.32, "refractive_index_at_589_nm_by_polarisation": {"along a": 3.35, "along b": 3.98, "along c": 2.79}, "birefringence_at_long_wavelengths": 2.908, "birefringence_at_589_nm": 1.193, "abbe_number": null, "onset_of_direct_absorption_at_1_per_μm_eV": 0.42, "onset_above_band_gap_eV": 0.02, "onset_of_direct_absorption_at_10_per_μm_eV": 0.73, "direct_absorption_at_589_nm_per_μm": 47, "efficiency_of_an_ideal_solar_cell_0.5_μm_thick_by_direct_absorption_percent": 9.4}, "structure": {"cell": {"a": 9.35, "b": 7.644, "c": 5.822}, "sites": [["Na", "8g", 0.1798, 0.3265, 0.25], ["Au", "4a", 0, 0, 0], ["Bi", "4c", 0, 0.6913, 0.25]], "relaxed_in": "r²SCAN+rVV10", "starting_structure": "a calculated one from the Materials Project"}, "ground_state": {"method": "r²SCAN+rVV10", "program": "dft", "energy_above_hull_meV_per_atom": 0, "magnetic_order": "none"}, "notes_on_the_results": {"notes": ["Every transition is moved up by 0.09 eV, which without the coupling would make the least direct gap 0.69 eV, as in HSE06. The coupling narrows r²SCAN's least direct gap by 0.28 eV, to 0.33 eV, which the shift makes 0.42 eV. It narrows r²SCAN's band gap by 0.25 eV, and the same change turns the 0.65 eV in HSE06 into 0.40 eV.", "Some polarisation reaches 1 per μm at 0.42 eV, and at 0.93 eV all of them do, a spread of 0.51 eV. By axis, it is first reached at 0.42 eV along a, 0.93 eV along b and 0.42 eV along c.", "Up to 7 eV, the mean ε₂, smoothed, has peaks of 16 at 0.9 eV and 19 at 1.6 eV.", "Light of 589 nm lies above the direct gap, so the index there is the real part of a complex one, which we haven't tested and which can change fast with the wavelength. The mean index doesn't rise from 656 nm to 486, where it is 3.28 and 2.96, so it has no Abbe number.", "Sunlight (AM1.5G) offers 67.0 mA/cm² above the band gap of 0.40 eV, of which a film 500 nm thick on a mirror, with no reflection at its front, absorbs 66.6. With only the radiative loss of a perfect absorber with that gap, a film's efficiency would be 9.4%.", "Without the coupling, by the same functional and shift, absorption would reach 1 per μm at 0.75 eV, which is 0.10 eV above its band gap of 0.65 eV; the spread between polarisations would be 0.46 eV; at 589 nm the absorption would be 50 per μm and the index 3.27; a film's efficiency would be 20.0%.", "The remaining notes are on the crystal's structure and ground state.", "Learned potentials relaxed some other structures of this formula and put them higher, and DFT didn't calculate them, so one may still be lower."]}, "run_times": {"this_property": ["r²SCAN single point, 2 runs (8 atoms): 6 s (48 k-points) and 14 s (180 k-points) on 4 vCPUs (AMD EPYC).", "r²SCAN single point with band energies, 5 runs (8 atoms, 120 k-points): from 10 s (bands at 10 k-points) to 22 s (bands at 119 k-points) on 4 vCPUs (AMD EPYC), summing to 75 s.", "HSE06 single point with band energies (8 atoms, 105 k-points, bands at 10 k-points): 29 s on 16 vCPUs (AMD EPYC).", "r²SCAN+SOC single point with band energies (8 atoms, 105 k-points, with a search for the band edges over many further k-points): 15 s on 16 vCPUs (AMD EPYC).", "r²SCAN+SOC ground state and band symmetries (8 atoms, 96 k-points): 50 s on 16 vCPUs (AMD EPYC).", "r²SCAN+SOC single point with independent-particle optics (8 atoms, 216 k-points, 5,832-point k-mesh for the optics, 78 empty bands): 14 min on 32 vCPUs (AMD EPYC).", "r²SCAN single point with independent-particle optics (8 atoms, 216 k-points, 5,832-point k-mesh for the optics, 39 empty bands): 2.8 min on 16 vCPUs (AMD EPYC).", "r²SCAN single point with independent-particle optics (8 atoms, 150 k-points, 39 empty bands): 18 min on 4 vCPUs (Intel Xeon).", "Together these used 10 vCPU-hours."]}}